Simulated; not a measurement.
{"formula": "Sc2VFe3", "space_group": "P6_3/mmc", "property": "optical response and colour of a metal", "method": {"name": "r²SCAN", "program": "dft", "known_error": "In our tests on 21 metals, its reflectance near 633 nm missed the measured one by 4 percentage points in the median, but by 19 to 28 in copper, TiN and AuAl₂, and in an earlier test by 38 in VN."}, "notes": ["The spectrum is that of independent particles, without local fields or spin–orbit coupling. The free electrons' damping isn't calculated, but taken as 0.1 eV. The transitions between bands are smeared by 0.1 eV, and their lifetimes, which would smooth peaks and dips, are left out.", "A reflectance is a flat surface's at normal incidence, and the colour is that of its mirror reflection in daylight. They and ε are means over polarisations. The film is free-standing and has that mean ε, and the sunlight is AM1.5G. The sphere is far smaller than the wavelength, and a value for a range is a mean over photon energy. The dip is the lowest clear local minimum from 390 to 750 nm, and its place is only rough.", "These are the figures of the magnetic order that is given, and can change much with that order. The plasma energy and colour can be far off if the moments are false.", "The lowest plasmon is taken as the first energy at which ε₁ rises through zero with an ε₂ under 2, or under 5 if that zero is sharp. The strongest peak of energy loss can lie far higher. Over 8 eV ε₁ often grazes zero, so the plasmon can be many eV wide, and another zero could have counted. Its energy hasn't been tested against measurement.", "The remaining notes are on the crystal's structure and ground state.", "r²SCAN puts the magnetic metals Cr, Fe and Co too low in energy beside many of their compounds, so one that has been made can seem unstable, most of all where that element is among its competing phases.", "r²SCAN can give a metal moments that are too large, or that the real one lacks, and can choose the wrong order."], "structure": {"cell": {"a": 5.098, "c": 8.135}, "sites": [["Sc", "4f", "1/3", "2/3", 0.0646], ["V", "2a", 0, 0, 0], ["Fe", "6h", 0.8282, 0.6564, 0.25]], "relaxed_in": "r²SCAN", "starting_structure": "a calculated one from the Alexandria database"}, "values": {"unscreened_plasma_energy_of_free_electrons_eV": 2.95, "least_unscreened_plasma_energy_over_polarisations_eV": 2.66, "polarisation_of_plasmon_and_onset": "along c", "lowest_plasmon_eV": 15.25, "interband_onset_eV": null, "reflectance_percent": {"450 nm": 50, "550 nm": 53, "633 nm": 54, "650 nm": 55}, "permittivity_at_633_nm": {"ε1": -0.08, "ε2": 21}, "dip_in_reflectance": {"wavelength_nm": 440, "reflectance_percent": 50}, "interband_ε2": {"0.5 eV": 50, "0.75 eV": 48, "1 eV": 41, "1.25 eV": 32, "1.5 eV": 28, "2 eV": 21, "3 eV": 19, "5 eV": 8.3}, "plasmonic_quality_−ε1/ε2_at_633_nm": 0.0, "colour_CIELAB": {"L*": 78, "a*": 1, "b*": 3, "C*": 3}, "sunlight_absorbed_by_an_opaque_piece_percent": 42, "daylight_through_a_10_nm_film_percent": 23, "width_of_hyperbolic_range_eV": 0.0, "absorption_of_a_small_sphere_in_water_um2_per_um3": {"400 to 700 nm": 13, "700 to 1350 nm": 4.7}, "mean_interband_ε2_from_800_to_2500_nm": 39}, "ground_state": {"method": "r²SCAN", "program": "dft", "energy_above_hull_meV_per_atom": 5, "magnetic_order": "ferrimagnetic"}, "notes_on_the_results": {"notes": ["The free electrons' plasma energy is 2.95 eV (2.7 across c and 3.5 along c). The plasmon is given for light polarised along c, where the crystal conducts best. That polarisation's ε₁ first rises through zero at 0.59 eV, but with an ε₂ of 40 that is too damped to count as a plasmon. The lowest zero that is sharp, or has little loss, is the plasmon at 15.25 eV.", "For light polarised along c, the ε₂ of the transitions between bands is already over 1 at 0.3 eV, the lowest energy that is looked at, so no onset is given. A clear window, in which it stays under 1 just above the plasmon, is looked for only where the plasmon lies under 5 eV.", "At 633 nm, by axis, ε is −1.0 + 23i across c and 1.8 + 17i along c. Depending on the polarisation, it reflects 56% across c and 50% along c, a contrast of 7 points by the unrounded values.", "The absorption of a small sphere of it in water has no strong, clear peak between 0.5 and 5 eV, but rises to 63 μm² per μm³ by 5 eV. The sphere's plasmon needs ε₁ near −3.5 and a small ε₂.", "From 1.79 eV to 3.32 eV, ε₁ is negative for one polarisation and positive for another, and that is the widest of several such stretches. But to count as hyperbolic it has to be larger in size than ε₂ in both, and no such range is 0.05 eV wide. Within that stretch it comes nearest at 3.04 eV, where ε is −3.1 + 18i across c and 3.5 + 21i along c."]}, "run_times": {"this_property": ["r²SCAN single point with independent-particle optics (12 atoms, 600 k-points, 203 bands, k·p interpolation between the k-points, spin-polarised): 85 s on 16 vCPUs (AMD EPYC)."]}}